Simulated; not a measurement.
{"conductor": "TiN (rock salt)", "space_group": "Fm-3m (225)", "shape": "a free-standing wire along [100]", "atoms_in_the_bare_cut's_repeat": "Ti4N4", "nominal_diameter_nm_at_r²SCAN's_lattice": 0.48, "series": ["The wires of TiN (rock salt) along [100]"], "about": "The ballistic conductance counts the channels that are open along the current, with the atoms at rest. It's the most that this perfect periodic structure could pass, with ideal contacts, and isn't a resistivity: a real line conducts far less once it's longer than a mean free path, and roughness can scatter its surface's states most.", "method": "Plane-wave PAW DFT in VASP, in r²SCAN, PBEsol and RPBE, at 450 eV, with the datasets N and Ti_pv, about 11 Å of vacuum and no dipole correction. The structure is r²SCAN's, and in PBEsol and RPBE it's scaled evenly to that method's own bulk volume, without being relaxed again. The self-consistent run, which gives the work function, has a Gaussian smearing of 0.06 eV, and k-points that span 60 Å or more. In its fixed potential we took the bands and their slopes at 71 k-points in r²SCAN, on a mesh that is 8 times as fine near the Fermi level. Our own script then continued each level linearly across its cell of that mesh, found the chemical potential at 300 K, and averaged the number of open channels over the electrons' energies. The bulk's values are calculated likewise, along the same direction. The nominal diameter and cross-section are those of a cylinder that holds the conductor's atoms at the bulk's mean volume for an atom. The excess energy is at 0 K, over as much of the bulk crystal as its atoms make. 1 fΩ m² is 10⁻¹⁵ Ω m², and one quantum is 77.5 µS.", "structure_found_by": "Of the round cuts of about this diameter through the crystal, we took the one that breaks the fewest bonds for its girth and keeps near the formula, by a count of bonds and not by DFT. It keeps r²SCAN's bulk lattice along its axis, in the shortest repeat. PBEsol relaxed all its atoms, both as cut and from a shaken start with no symmetry. The shaken one ended no lower, to within 5 meV, so r²SCAN then relaxed the other. Longer repeats and other packings weren't searched, so it needn't be the lowest form, and a real wire might reconstruct or break up. r²SCAN's relaxation has 0.1 eV of smearing, and k-points that span 40 Å or more. With those it also tried a start with parallel moments and one with mixed signs. No moment of 0.1 μB stayed that lowers the cell by 3 meV, so the final runs start with no spin. r²SCAN was also searched again with its final run's settings, from parallel and mixed moments, and the lowest settled state is taken if it's over 3 meV lower, in that method alone and with no further relaxation.", "tests": "Our sums gave free electrons' exact conductance within 1% in one, two and three dimensions, but they can miscount at a node or a small gap, usually upwards, unless the mesh there is very fine. Several metals' bulk conductances are within about 1% of those that a second code, our DFT code, gave by another method, and CoSi's and CuAl2's within 3%. A finer mesh moved most tested bulks' by at most about 1%. In six wires, of Cu, Ru, Mo, NiAl, CoSi and NbAs, a cutoff of 600 eV, 5 Å more vacuum or denser k-points in the self-consistent run moved r²SCAN's conductance by at most 1.3%, its excess energy by 0.2% and its work function by 0.09 eV (2%). Two other settings matter more. ", "lab_check": "The conductance hasn't been checked against measurements. The work functions missed our check, on 24 clean faces of ten elements, in films of 1.5 nm or more, against Derry, Kern and Worth's recommended values (as arXiv:1902.07811 quotes them). On average r²SCAN's were 0.28 eV (5.9%) off, PBEsol's 0.20 eV (4.2%) and RPBE's 0.41 eV (8.7%), mostly too low, where our mark was 5%. Their changes between faces were 38 to 43% off, against a mark of 35%, though about 89% had the right sign.", "results": {"r²SCAN": {"ballistic_conductance_along": {"[100]": {"in_quanta_of_2e2_over_h": 3.0, "per_area_of_the_cross_section_per_fOhm_m2": 1.3, "the_bulk's_per_fOhm_m2": 1.13, "over_the_bulk's": 1.15, "quanta_with_the_chemical_potential_shifted_by_eV": {"-0.2": 3.0, "-0.1": 3.0, "+0.1": 3.0, "+0.2": 3.09}, "conductivity_over_the_bulk's_if_all_states_had_one_lifetime": 0.999}}, "density_of_states_at_the_chemical_potential_per_eV_and_atom_of_the_conductor": 0.392, "the_bulk's_density_of_states": 0.409, "work_function_eV": 2.59, "excess_energy_eV_per_atom": 1.071, "excess_energy_per_nominal_surface_J_m2": 2.16}, "PBEsol": {"lengths_scaled_by": 0.9933, "ballistic_conductance_along": {"[100]": {"in_quanta_of_2e2_over_h": 3.0, "per_area_of_the_cross_section_per_fOhm_m2": 1.31, "the_bulk's_per_fOhm_m2": 1.13, "over_the_bulk's": 1.16, "quanta_with_the_chemical_potential_shifted_by_eV": {"-0.2": 3.0, "-0.1": 3.0, "+0.1": 3.01, "+0.2": 3.47}, "conductivity_over_the_bulk's_if_all_states_had_one_lifetime": 0.988}}, "density_of_states_at_the_chemical_potential_per_eV_and_atom_of_the_conductor": 0.399, "the_bulk's_density_of_states": 0.404, "work_function_eV": 2.73, "excess_energy_eV_per_atom": 1.068, "excess_energy_per_nominal_surface_J_m2": 2.18}, "RPBE": {"lengths_scaled_by": 1.0095, "ballistic_conductance_along": {"[100]": {"in_quanta_of_2e2_over_h": 3.0, "per_area_of_the_cross_section_per_fOhm_m2": 1.27, "the_bulk's_per_fOhm_m2": 1.1, "over_the_bulk's": 1.16, "quanta_with_the_chemical_potential_shifted_by_eV": {"-0.2": 3.0, "-0.1": 3.0, "+0.1": 3.01, "+0.2": 3.49}, "conductivity_over_the_bulk's_if_all_states_had_one_lifetime": 0.989}}, "density_of_states_at_the_chemical_potential_per_eV_and_atom_of_the_conductor": 0.43, "the_bulk's_density_of_states": 0.44, "work_function_eV": 2.61, "excess_energy_eV_per_atom": 0.808, "excess_energy_per_nominal_surface_J_m2": 1.6}}, "agreement_on_the_conductance_per_area": {"[100]": {"range_across_methods_as_percent_of_their_mean": 3, "it_is": "above the bulk's in every method"}}, "inside_the_wire": {"about": "In r²SCAN. The shares of the conductance along [100] weigh each state by its projections on the atoms' spheres, which favour d orbitals.", "a_bond_joins_atoms_of_the_ideal_cut_within_A": 2.54, "percent_of_the_bulk's_bonds_lost": 33, "mean_change_in_a_bond's_length_percent": -2.6, "widest_distance_across_between_nuclei_A": 3.0, "percent_of_atoms_that_lost_a_bond": 100, "percent_of_the_conductance_on_those": 100}, "structure_in_r²SCAN": {"repeat_A": [[4.2346, 0.0, 0.0]], "currents'_directions": {"[100]": [1.0, 0.0, 0.0]}, "atoms_A": [["Ti", 0.0, 2.191, 6.062], ["N", 2.117, 1.99, 6.062], ["Ti", 2.117, 3.5, 7.371], ["N", 0.0, 3.5, 7.572], ["Ti", 2.117, 3.5, 4.753], ["N", 0.0, 3.5, 4.552], ["Ti", 0.0, 4.808, 6.062], ["N", 2.117, 5.009, 6.062]]}, "run_times": ["r²SCAN relaxation of a bulk crystal, in VASP, 2 runs (2 atoms): 19 to 41 s each on 16 vCPUs (AMD EPYC).", "r²SCAN bands of a bulk crystal, in VASP (2 atoms): 343 s on 16 vCPUs (Intel Xeon).", "PBEsol relaxation of a bulk crystal, in VASP, 2 runs (2 atoms): 12 to 13 s each on 16 vCPUs (AMD EPYC, Intel Xeon).", "PBEsol bands of a bulk crystal, in VASP (2 atoms): 87 s on 16 vCPUs (Intel Xeon).", "RPBE relaxation of a bulk crystal, in VASP, 2 runs (2 atoms): 11 to 15 s each on 16 vCPUs (AMD EPYC, Intel Xeon).", "RPBE bands of a bulk crystal, in VASP (2 atoms): 105 s on 16 vCPUs (Intel Xeon).", "PBEsol relaxation of a wire, in VASP, 2 runs (8 atoms): 38 to 105 s each on 16 vCPUs (AMD EPYC, Intel Xeon).", "r²SCAN relaxation of a wire, in VASP (8 atoms): 76 s on 16 vCPUs (AMD EPYC).", "r²SCAN single point of a wire, in VASP, 4 runs (8 atoms): 83 to 249 s each on 16 vCPUs (AMD EPYC, Intel Xeon).", "r²SCAN bands of a wire, in VASP (8 atoms): 406 s on 16 vCPUs (Intel Xeon).", "r²SCAN single point of a bulk crystal, in VASP (2 atoms): 59 s on 16 vCPUs (AMD EPYC).", "PBEsol bands of a wire, in VASP (8 atoms): 173 s on 16 vCPUs (Intel Xeon).", "PBEsol single point of a bulk crystal, in VASP (2 atoms): 29 s on 16 vCPUs (Intel Xeon).", "RPBE bands of a wire, in VASP (8 atoms): 150 s on 16 vCPUs (AMD EPYC).", "RPBE single point of a bulk crystal, in VASP (2 atoms): 34 s on 16 vCPUs (Intel Xeon)."]}